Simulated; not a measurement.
{"formula": "ScPd2Ge", "space_group": "Cmcm", "property": "Bader charges", "method": {"name": "r²SCAN, with Bader's analysis of the density", "program": "our DFT code", "known_error": "In our tests on over 100 crystals, our DFT code's and VASP's mean charges of an element differed by 0.01 e in the median, and by about 0.3 e at most, in perchlorates, where our DFT code's match a calculation with all the electrons."}, "notes": ["A Bader charge is not an oxidation state: in a salt it's usually smaller, and in an alloy it also counts how the atoms share the space.", "Our own script averages the atoms' charges, and gives any maximum of the density on a bond between two like atoms of a non-metal or metalloid to those atoms.", "Electrons between the atoms, as in an electride, count as an atom's unless the density has a maximum there."], "structure": {"cell": {"a": 3.644, "b": 10.125, "c": 7.187}, "sites": [["Sc", "4c", 0, 0.0417, 0.25], ["Pd", "8f", 0, 0.3656, 0.0529], ["Ge", "4c", 0, 0.76, 0.25]], "relaxed_in": "r²SCAN", "starting_structure": "a calculated one from the Alexandria database"}, "values": {"mean_charges_e": {"Sc": 1.65, "Pd": -0.8, "Ge": -0.06}, "mean_basin_volumes_Å3": {"Sc": 11.0, "Pd": 19.9, "Ge": 15.6}}, "ground_state": {"method": "r²SCAN", "program": "our DFT code", "energy_above_hull_meV_per_atom": 28, "magnetic_order": "none"}, "run_times": {"this_property": ["Our DFT code, r²SCAN single point with Bader charges (8 atoms, 750 k-points): 36 s on 4 vCPUs (AMD EPYC)."]}}